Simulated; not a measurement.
{"fragment": "CH3NCH2", "formula": "C2H5N", "face": "HfSi(210)", "about": "Part of a network of reactions for the thermal atomic layer deposition of HfSi on itself. The slab was cut from the crystal at rev-vdW-DF2's lattice (a = 6.878, b = 3.778, c = 5.234 Å), and is 6.0 Å thick, with its lowest 42% of atoms held and Si outermost. In rev-vdW-DF2 it had the lowest surface energy of 39 endings of 9 low-index faces that aren't polar, each in its smallest cell, at chemical potentials midway between those of the film's equilibria with its two neighbouring solids. In rev-vdW-DF2's tests of this slab with Cl, CO and an adatom, a finer k-mesh than the energies' moved an energy of adsorption by up to 0.004 eV (0.2%), a wider cell (where the site was the same) by 0.009 eV (0.5%), and more held layers by 0.07 eV (4.1%), where the percentages are of those energies' mean size.", "method": "Plane-wave PAW DFT. rev-vdW-DF2 made the structures and vibrations, from starts that learned potentials proposed, and r²SCAN+rVV10, optB88-vdW and RPBE are single points on those structures. optB88-vdW is close kin to rev-vdW-DF2, so their agreement shows little, and RPBE has no dispersion, so it binds large fragments too weakly. A star marks what is adsorbed. Each fragment is alone in its cell on a clean face, where a film that grows is crowded and rough. Energies are electronic, with no zero-point energy unless they say so. The slab is Hf24Si24, with its lowest 20 atoms held, in a cell of 1.07 nm² by 22.5 Å, with a dipole correction. Its k-mesh is 2×2 shifted for structures and 3×3 for energies, which are extrapolated from a Gaussian smearing of 0.2 eV. Each energy had a search for lower electronic states. rev-vdW-DF2's also tested for a magnet, and the other methods have spin only where it found one. Free molecules and solids were relaxed in rev-vdW-DF2 too, in cells and meshes of their own, and each method has one cutoff for them and the slab. Atoms count as bonded within 1.22 times the sum of their covalent radii plus 0.1 Å, and hollows of different stacking aren't told apart. Wavenumbers are with the slab held still, so by the reduced mass the stretch of a bond to one of its atoms is too low, by up to about half where that atom is much the lighter.", "search": "The learned potential PET-MAD relaxed 112 starts, which were made by docking it at random sites. It then tried 64 changes to the lowest. Another learned potential relaxed 144 more starts. DFT relaxed 5 of the proposed structures.", "known_errors": ["Against 9 binding energies of H, O and small molecules on Ru, Rh and Ir, derived from measurements, the mean absolute error was 0.33 eV (29% of the mean size) in rev-vdW-DF2, 0.49 (43%) in r²SCAN+rVV10, 0.33 (29%) in optB88-vdW and 0.29 (25%) in RPBE. In rev-vdW-DF2, all of them were too strong. RPBE's error is mostly that of NH₃ and two alkanes, which it binds too weakly or not at all. In rev-vdW-DF2, 7 differences between them of over 0.2 eV (0.61 on average) were 25% off, and 100% had the right sign. So rev-vdW-DF2 missed our pass mark (0.2 eV and 25%, with differences under 50% off and 85% right in sign). Trends between faces are barely tested. No measured case had a halogen, a precursor or a large ligand, or was on Mo or a compound.", "A random 75 early fragments were searched again, about three times as hard and from another seed. In rev-vdW-DF2 that found a state over 0.1 eV lower (3% of a mean formation energy) in 6 of them, by at most 0.8 eV. The larger ones among them had had about 50 to 65 starts on PET-MAD, where later ones have 112."], "adsorption_energy_eV": {"reaction": "CH3NCH2(g) → CH3NCH2*", "rev-vdW-DF2": -1.7, "r²SCAN+rVV10": -1.79, "optB88-vdW": -1.64, "RPBE": -0.64, "range": "1.15 eV, 80% of their mean size (0.15 eV without RPBE)", "signs": "agree"}, "formation_energy_eV": {"reaction": "2 CH4(g) + NH3(g) → CH3NCH2* + 3 H2(g)", "rev-vdW-DF2": 1.41, "r²SCAN+rVV10": 1.7, "optB88-vdW": 1.41, "RPBE": 2.68, "range": "1.27 eV, 71% of their mean size (0.29 eV without RPBE)", "signs": "agree"}, "desorption": {"about": "Whole, by detailed balance with an ideal gas, assuming that every collision sticks with no barrier, on 15 sites a nm². It may react sooner. The adsorbate's atoms vibrate harmonically on a rigid slab, with imaginary modes and those under 50 cm⁻¹ raised to that, which understates the entropy of what is loosely bound.", "°C": [200, 300, 400], "rev-vdW-DF2_zero_point_change_on_adsorbing_eV": 0.03, "free_energy_of_adsorption_at_10_Pa_eV": {"rev-vdW-DF2": [-0.34, -0.06, 0.21], "r²SCAN+rVV10": [-0.43, -0.15, 0.12], "optB88-vdW": [-0.29, -0.01, 0.26], "RPBE": [0.72, 1.0, 1.27]}, "log10_rate_constant_per_s": {"rev-vdW-DF2": [0.5, 3.5, 5.6], "r²SCAN+rVV10": [-0.5, 2.7, 4.9], "optB88-vdW": [1.0, 4.0, 6.0], "RPBE": [11.8, 12.8, 13.5], "range": [12.3, 10.1, 8.6], "range_without_RPBE": [1.5, 1.3, 1.1]}}, "in_rev-vdW-DF2": {"bonded": "C to 2 Hf; H to 1 Hf; N to 1 Hf and 1 Si", "bonds_to_the_slab_Å": {"C1–Hf(s)": [2.41, 2.48], "H2–Hf(s)": [2.3], "N4–Si(s)": [1.88], "N4–Hf(s)": [2.23]}, "own_bonds_Å": {"C1–H2": 1.13, "C1–H3": 1.1, "C1–N4": 1.45, "N4–C5": 1.47, "C5–H6": 1.1, "C5–H7": 1.1, "C5–H8": 1.1}, "bader_charge_e": -1.17, "bader_charges_e": {"C1": -0.14, "H2": -0.02, "H3": 0.02, "N4": -1.4, "C5": 0.32, "H6": 0.01, "H7": 0.02, "H8": 0.01}, "work_function_eV": {"clean": 4.4, "with_it": 3.89}, "d_band_centre_of_the_bonded_atoms_when_clean_eV": 1.42, "largest_move_of_a_slab_atom_Å": 0.21, "wavenumbers_cm-1": "119 145 205 270 290 370 384 502 559 888 1033 1053 1112 1128 1180 1365 1392 1428 1439 2666 2913 2943 2981 3013", "poses_and_their_eV_above_it_on_the_structures_mesh": [["C to 2 Hf; H to 1 Hf; N to 1 Hf and 1 Si", 0.0], ["C to 1 Si; N to 2 Hf", 0.02], ["C to 1 Hf and 1 Si; N to 1 Hf", 0.2], ["C to 1 Hf and 1 Si; H to 1 Hf; N to 2 Hf", 0.25], ["C to 2 Hf; N to 1 Hf", 0.29]], "structure_Å": "C1 0.00 0.00 1.22; H2 -0.86 -0.70 1.44; H3 0.82 -0.28 1.90; N4 -0.36 1.40 1.31; C5 -0.34 2.09 2.60; H6 0.63 1.93 3.09; H7 -0.47 3.17 2.43; H8 -1.14 1.72 3.26; Hf(s) -0.91 -1.05 -0.83; Hf(s) 1.10 1.42 -0.39; Si(s) -1.74 1.54 0.04"}, "run_times": ["a search for a fragment's poses with the learned potential PET-MAD (56 atoms): 326 s on 16 vCPUs (AMD EPYC).", "relaxations with a learned potential, and not DFT (56 atoms): 26 s on one shared H100.", "rev-vdW-DF2 relaxation of a slab, 6 runs (48 to 56 atoms): 69 to 150 s each on 16 vCPUs (AMD EPYC, Intel Xeon).", "rev-vdW-DF2 single point on a slab, with a search for lower electronic states, 4 runs (48 to 56 atoms): 25 to 272 s each on 16 vCPUs (AMD EPYC, Intel Xeon).", "r²SCAN+rVV10 single point on a slab, with a search for lower electronic states, 2 runs (48 to 56 atoms): 90 to 221 s each on 16 vCPUs (AMD EPYC, Intel Xeon).", "optB88-vdW single point on a slab, with a search for lower electronic states, 2 runs (48 to 56 atoms): 50 to 211 s each on 16 vCPUs (AMD EPYC, Intel Xeon).", "RPBE single point on a slab, with a search for lower electronic states, 2 runs (48 to 56 atoms): 24 to 35 s each on 16 vCPUs (AMD EPYC).", "rev-vdW-DF2 force constants of an adsorbate by finite differences in the DFT code, 2 runs (56 atoms): 483 to 589 s each on 16 vCPUs (AMD EPYC, Intel Xeon)."]}